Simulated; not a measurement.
{"material": "amorphous Hf₆₁Ti₁₉Si₁₂Ta₈ oxide", "family": "amorphous high-κ oxides", "design": {"base": "Hf", "second": "Ta", "second_percent": 8, "third": "Si", "third_percent": 12, "fourth": "Ti", "fourth_percent": 19, "nitrogen": 0}, "nominal_atomic_percent": {"Hf": 20.07, "O": 67.11, "Si": 3.95, "Ta": 2.63, "Ti": 6.25}, "method": "One cell of this glass, which learned potentials quenched from the melt and DFT then relaxed. One cell's values scatter about the glass's. Springs kept the hot anions from pairing. So fast a quench leaves more disorder than a real glass has, and the composition may really crystallise or unmix. VASP then calculated the cells in r²SCAN+rVV10 at one k-point, without spin. A cell counts as relaxed if no force is over 0.15 eV/Å. A learned potential proposes how the ions follow a strain or a field, and directions in which it slides are pinned. That can leave one cell's modulus a fifth too high. The moduli are Voigt's averages, an upper bound. Neighbours are counted within 1.32 times the cation's usual distance to its three nearest anions, and their means are over the cations. The mean bond length averages each kind of bond's median. The formation energy is from the elements' crystals and molecules, whose runs had their own cutoff and k-meshes, with no correction. The electrons' responses are plain r²SCAN's. The spectrum is of independent electrons on a finer mesh, with the empty bands raised by HSE06's shift. Tauc's line is fitted where α is 30,000 to 200,000 per cm, and no gap is given where it ends well below the cells' lowest transitions. The index is at 633 nm, from ε∞ in a finite field, with that spectrum's dispersion.", "check_against_measurements": {"summary": "Against measurements on dense films and bulk glasses of oxides and oxynitrides, this method's mean error, and its root-mean-square error in a change, were: density 1% low and 5% (45 cases); Young's modulus 18% low and 21% (29 cases); index 1% high and 3% (34 cases); dielectric constant κ 3% low and 37% (76 cases); Tauc gap 13% low and 23% (31 cases, and 1 with no value). Over amorphous materials of all sorts, they were 1% high and 2% for 50 bond lengths, and 1% high and 13% for 53 coordination numbers. No formation energy or thermal conductivity was compared.", "properties": {"density": {"bar": "met", "least_change_taken_as_resolved": "12%"}, "Young's modulus": {"bar": "missed, with an error in a change of 21% (23% among films), against a bar of 11% and 64% for predicting no change", "least_change_taken_as_resolved": "26%"}, "refractive index": {"bar": "missed, with an error in a change of 4.1% among films, against a bar of 3.5% and 19% for predicting no change", "least_change_taken_as_resolved": "7%"}, "dielectric constant κ": {"bar": "missed, with an error in a change of 37% (45% among films), against a bar of 15% and 90% for predicting no change", "least_change_taken_as_resolved": "57%"}, "Tauc gap": {"bar": "missed, with an error in a change of 23%, against a bar of 9% and 39% for predicting no change", "least_change_taken_as_resolved": "26%"}, "mean bond length": {"bar": "missed, with an error in a change of 2.7% among films, against a bar of 2% and 22% for predicting no change", "least_change_taken_as_resolved": "4%"}, "mean coordination number": {"bar": "missed, with an error in a change of 13% (15% among films), against a bar of 10% and 69% for predicting no change", "least_change_taken_as_resolved": "17%"}}}, "atoms_in_the_cell": {"Hf": 20, "O": 65, "Si": 4, "Ta": 2, "Ti": 6}, "density_g_per_cm3": 7.169, "youngs_modulus_gpa": 131.214, "mean_coordination": 5.875, "mean_bond_length_angstrom": 2.036, "formation_energy_ev_per_atom": -3.469, "static_dielectric_constant": 14.974, "refractive_index": 2.032, "tauc_gap_ev": 4.554, "bulk_modulus_gpa": 100.517, "shear_modulus_gpa": 51.158, "electronic_dielectric_constant": 3.996, "hse06_gap_between_levels_at_gamma_ev": 4.592, "failures": [], "structure_from_the_learned_potential": {"cubic_cell_side_angstrom": 10.784, "positions_angstrom": {"Hf": [[4.351, 4.673, 0.266], [0.583, 5.308, 9.536], [5.838, 1.775, 5.618], [2.599, 1.278, 5.521], [0.647, 0.935, 3.122], [1.321, 8.786, 7.534], [5.32, 6.72, 5.8], [4.007, 10.595, 7.842], [1.641, 10.553, 10.78], [2.144, 5.182, 6.296], [4.181, 7.893, 1.3], [2.298, 2.713, 9.068], [7.012, 9.54, 9.731], [7.6, 5.783, 8.846], [6.559, 4.917, 2.711], [5.987, 2.984, 8.535], [8.905, 2.928, 3.586], [9.914, 8.026, 9.574], [8.428, 8.136, 6.498], [10.674, 2.858, 6.73]], "O": [[2.105, 2.255, 2.054], [5.86, 3.698, 6.453], [1.504, 5.357, 4.224], [0.775, 2.057, 5.002], [0.157, 4.906, 6.209], [1.032, 1.85, 10.618], [1.254, 7.215, 9.029], [6.511, 1.864, 10.113], [2.111, 4.063, 0.105], [8.292, 4.122, 1.996], [0.498, 10.544, 1.591], [10.64, 6.738, 0.211], [9.705, 7.471, 5.142], [2.845, 0.73, 9.257], [5.552, 8.75, 2.726], [6.704, 0.295, 4.369], [5.677, 9.833, 8.389], [10.617, 2.707, 2.314], [10.416, 6.215, 2.735], [4.626, 6.455, 7.641], [8.87, 4.919, 4.382], [4.563, 1.773, 7.398], [8.105, 5.982, 10.754], [5.465, 3.355, 1.622], [7.159, 1.447, 7.227], [8.624, 8.679, 0.305], [5.334, 5.956, 1.562], [9.438, 0.846, 3.964], [7.811, 4.007, 7.929], [10.539, 4.22, 0.452], [2.122, 2.913, 6.916], [3.199, 8.759, 8.455], [2.29, 0.226, 3.914], [8.221, 9.517, 2.952], [8.911, 3.005, 5.711], [4.162, 3.173, 9.637], [6.611, 8.352, 5.403], [3.418, 4.436, 2.507], [2.117, 10.53, 6.783], [7.877, 7.931, 8.642], [5.944, 4.806, 9.634], [8.342, 10.088, 6.397], [9.941, 1.174, 7.397], [9.679, 6.023, 8.698], [6.723, 10.422, 0.792], [7.353, 6.218, 6.728], [8.445, 10.645, 8.991], [4.174, 8.241, 5.094], [7.792, 6.709, 2.359], [7.767, 1.466, 2.314], [4.088, 2.349, 4.464], [4.642, 1.055, 1.852], [3.08, 9.353, 0.65], [0.545, 9.575, 9.487], [6.915, 3.119, 4.206], [2.411, 5.072, 8.4], [3.062, 7.016, 2.708], [2.019, 7.125, 6.616], [6.334, 5.552, 4.547], [10.161, 8.467, 7.537], [3.655, 6.547, 10.469], [3.763, 5.518, 4.969], [4.582, 0.017, 5.709], [0.353, 3.493, 8.645], [6.012, 8.109, 0.237]], "Si": [[8.494, 0.483, 7.494], [0.934, 3.05, 0.988], [2.941, 5.638, 3.502], [8.024, 0.247, 3.408]], "Ta": [[7.314, 8.398, 1.69], [9.416, 5.628, 1.266]], "Ti": [[5.37, 9.4, 4.559], [6.293, 1.386, 1.044], [3.202, 6.896, 8.701], [7.527, 4.376, 5.925], [10.368, 5.942, 4.547], [3.881, 2.498, 2.622]]}}, "structure_relaxed_by_dft": {"cubic_cell_side_angstrom": 10.755, "positions_angstrom": {"Hf": [[4.353, 4.657, 0.268], [0.571, 5.305, 9.511], [5.832, 1.772, 5.59], [2.596, 1.275, 5.509], [0.654, 0.92, 3.11], [1.306, 8.752, 7.499], [5.305, 6.7, 5.796], [3.987, 10.569, 7.82], [1.635, 10.539, 10.74], [2.149, 5.137, 6.287], [4.158, 7.864, 1.287], [2.298, 2.72, 9.046], [6.978, 9.549, 9.728], [7.568, 5.79, 8.83], [6.554, 4.893, 2.708], [5.975, 2.968, 8.505], [8.888, 2.915, 3.564], [9.875, 8.029, 9.561], [8.392, 8.121, 6.494], [10.64, 2.863, 6.706]], "O": [[2.096, 2.244, 2.048], [5.842, 3.693, 6.44], [1.498, 5.283, 4.208], [0.773, 2.05, 4.984], [0.154, 4.897, 6.181], [1.019, 1.851, 10.583], [1.247, 7.198, 8.998], [6.472, 1.79, 10.06], [2.112, 4.055, 0.106], [8.288, 4.106, 1.979], [0.484, 10.504, 1.581], [10.62, 6.733, 0.208], [9.679, 7.453, 5.139], [2.848, 0.739, 9.238], [5.527, 8.695, 2.723], [6.681, 0.297, 4.348], [5.668, 9.819, 8.355], [10.588, 2.694, 2.309], [10.436, 6.242, 2.728], [4.629, 6.429, 7.642], [8.847, 4.913, 4.346], [4.549, 1.776, 7.365], [8.086, 6.003, 10.735], [5.474, 3.328, 1.613], [7.142, 1.452, 7.209], [8.584, 8.674, 0.307], [5.33, 5.95, 1.569], [9.423, 0.838, 3.957], [7.794, 4.007, 7.906], [10.513, 4.226, 0.459], [2.124, 2.923, 6.888], [3.19, 8.736, 8.417], [2.317, 0.23, 3.89], [8.202, 9.467, 2.952], [8.878, 3.007, 5.69], [4.162, 3.163, 9.611], [6.566, 8.34, 5.416], [3.432, 4.412, 2.495], [2.108, 10.501, 6.76], [7.828, 7.924, 8.624], [5.948, 4.779, 9.635], [8.325, 10.072, 6.349], [9.92, 1.175, 7.367], [9.639, 6.025, 8.673], [6.696, 10.383, 0.84], [7.328, 6.212, 6.711], [8.442, 10.594, 8.962], [4.135, 8.207, 5.083], [7.804, 6.673, 2.374], [7.76, 1.457, 2.305], [4.094, 2.345, 4.456], [4.627, 1.036, 1.849], [3.08, 9.339, 0.625], [0.556, 9.545, 9.45], [6.897, 3.118, 4.189], [2.402, 5.053, 8.386], [3.032, 6.992, 2.695], [2.02, 7.086, 6.604], [6.316, 5.543, 4.537], [10.117, 8.443, 7.524], [3.635, 6.518, 10.45], [3.748, 5.509, 4.959], [4.566, 0.016, 5.699], [0.351, 3.489, 8.614], [5.98, 8.092, 0.22]], "Si": [[8.474, 0.477, 7.467], [0.92, 3.049, 0.981], [2.927, 5.609, 3.489], [8.011, 0.23, 3.4]], "Ta": [[7.276, 8.36, 1.693], [9.393, 5.647, 1.291]], "Ti": [[5.323, 9.372, 4.552], [6.276, 1.385, 1.041], [3.191, 6.884, 8.682], [7.51, 4.374, 5.909], [10.341, 5.933, 4.533], [3.872, 2.479, 2.623]]}}, "run_times": ["melt and quench on the learned potential PET-MAD-S 1.6 (with VASP's single points, to correct its pressure), 6 runs (97 to 104 atoms): 6,436 to 11,162 s each on 4 vCPUs (AMD EPYC).", "r²SCAN+rVV10 relaxation in VASP, 6 runs (97 to 104 atoms): 261 to 1,583 s each on 16 vCPUs (AMD EPYC, Intel Xeon).", "r²SCAN response to a field in VASP, 4 runs (97 to 104 atoms): 1,526 to 2,731 s each on 16 vCPUs (AMD EPYC).", "r²SCAN+rVV10 force constants in VASP, 4 runs (97 to 104 atoms): 687 to 2,316 s each on 16 vCPUs (AMD EPYC).", "r²SCAN+rVV10 elastic constants in VASP, 6 runs (97 to 104 atoms): 883 to 2,524 s each on 16 vCPUs (AMD EPYC, Intel Xeon).", "HSE06 levels in VASP, 4 runs (97 to 104 atoms): 162 to 345 s each on 16 vCPUs (AMD EPYC, Intel Xeon).", "r²SCAN optical spectrum in VASP, 4 runs (97 to 104 atoms): 506 to 895 s each on 16 vCPUs (AMD EPYC, Intel Xeon)."]}